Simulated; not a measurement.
{"formula": "PtGaO2", "space_group": "R-3m", "property": "surface energy and work function", "of": {"face": "(1 0 -1 1)", "termination": "half a plane of Pt, with O at 0.28 Å beneath it as cut"}, "method": {"name": "r²SCAN on a slab", "program": "dft", "known_error": "In our r²SCAN tests, work functions were 0.2 eV too low on average and up to 0.7 (37 faces of 16 crystals), and five elements' mean surface energies within 21% of measurement; compounds' are untested."}, "notes": ["The surface stress is rough: in our test on one face of a metal, it went from 0.8 to 1.9 N/m with the mesh and the thickness.", "The cut leaves half of one plane on each side, and a face that ends in a whole plane can have very different values.", "The cut breaks 16.7 Pt–Pt (2.91 Å), 11.2 Ga–O (1.96 Å) and 5.6 Pt–O (2.03 Å) bonds per nm², for the two new faces together.", "The slab is bare and stoichiometric. A learned potential (PET-OMat) chose its cut and starting positions, from which r²SCAN relaxed it. A reconstruction may have been missed, and no other thickness was tried.", "The values leave out spin–orbit coupling."], "structure": {"cell": {"a": 2.912, "c": 18.305}, "sites": [["Pt", "3a", 0, 0, 0], ["Ga", "3b", 0, 0, 0.5], ["O", "6c", 0, 0, 0.1111]], "relaxed_in": "r²SCAN", "starting_structure": "a calculated one from the Alexandria database", "slab": {"atoms": 48, "thickness_A": 15.0, "surface_cell": {"a": 5.82, "b": 6.33, "gamma": 103.3}}}, "values": {"surface_energy_J_per_m2": 2.03, "work_function_eV": 5.8, "tensile_surface_stress_averaged_over_directions_N_per_m": 1.0, "outer_atoms_move_out_from_slab_middle_A": {"Pt": -0.54}}, "ground_state": {"method": "r²SCAN", "program": "dft", "energy_above_hull_meV_per_atom": 32, "magnetic_order": "none"}, "notes_on_the_results": {"notes": ["Another cut of this face gives 2.08 J/m², as the mean of its two sides.", "Another cut of this face gives 2.05 J/m²."]}, "run_times": {"this_property": ["The learned potential PET-OMat, first guess at the structure, which DFT may not use (4 atoms): 8 s on 4 vCPUs (AMD EPYC).", "The learned potential PET-OMat, screening and relaxations of candidate slabs, 3 runs (at most 112 atoms): from 36 s (1 face) to 4.6 min (12 faces) on 16 vCPUs (AMD EPYC), summing to 6.2 min.", "r²SCAN relaxation in a fixed cell, 5 runs (cell with vacuum): from 13 s (12 atoms, 169 k-points, 4 steps) to 1.8 min (48 atoms, 42 k-points, 6 steps) on 16 vCPUs (Intel Xeon), summing to 4.9 min.", "r²SCAN single point, 5 runs: from 28 s (24 atoms, 171 k-points, cell with vacuum) to 2.2 min (48 atoms, 90 k-points, cell with vacuum) on 16 vCPUs, summing to 6.2 min.", "r²SCAN single point, 4 runs: from 35 s (12 atoms, 361 k-points, cell with vacuum) to 65 s (4 atoms, 4,617 k-points) on 4 vCPUs (Intel Xeon), summing to 3.3 min.", "Together these used 4.8 vCPU-hours.", "These runs were for 5 cuts of its faces together."]}}